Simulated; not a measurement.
{"formula": "ZnRh2O4", "space_group": "Fd-3m", "property": "point defect", "of": {"defect": "Cl on O's site"}, "method": {"name": "HSE06 supercell at one k-point, with the atoms held where r²SCAN left them after a search in PBEsol, and corrected for its size", "program": "VASP 6.6.1, with our DFT code for the band gap and the permittivities, and pydefect 0.10.1 for the correction"}, "notes": ["Each charge's spin was chosen at a k-point that splits degenerate levels, and in PBEsol unless another came close there, so a higher one may be the true one. Only the nearest neighbours are listed, so longer bonds may be left out.", "The remaining notes are on the crystal's structure and ground state.", "The gap of an oxide of Zn, Cd, In or tetravalent Sn in r²SCAN is often half the real one."], "caution": "Some of these results are doubtful; see the notes after them.", "values": {"host_band_gap_eV": 2.9, "stable_charges": [1, 0, -1], "transition_levels": [{"charges": "+1/0", "above_valence_band_eV": 2.27, "below_conduction_band_eV": 0.63}, {"charges": "0/-1", "above_valence_band_eV": 2.9, "below_conduction_band_eV": 0.0}]}, "structure": {"origin_choice": 2, "cell": {"a": 8.521}, "sites": [["Zn", "8a", 0.125, 0.125, 0.125], ["Rh", "16d", 0.5, 0.5, 0.5], ["O", "32e", 0.2599, 0.2599, 0.2599]], "relaxed_in": "r²SCAN", "starting_structure": "a measured one from the Crystallography Open Database"}, "ground_state": {"method": "r²SCAN", "program": "our DFT code", "energy_above_hull_meV_per_atom": 0, "magnetic_order": "none"}, "notes_on_the_results": {"notes": ["Charges from +1 to −3 were calculated, in a supercell of 84 atoms whose images lie 10.4 Å apart. There, at one mean-value k-point, away from Γ, VASP relaxed 20 defect structures with PBEsol, and then, with r²SCAN, the best at each charge that the defect held. A relaxation stops, often at its first step in the second functional, once it is predicted to gain under 4 meV more in the first or 8 meV in the second, and that gain is counted. One that runs out of steps may have up to 50 meV left. The size correction (after Kumagai and Oba) uses a static permittivity of 11.0.", "VASP then ran HSE06 on four of the defect's structures and on the perfect cell, with the atoms held. Those are the states that were stable in r²SCAN or might become so, and the hybrid hasn't tested any other charge. The valence-band top is the perfect cell's highest level, moved by r²SCAN's step from its k-point to the true top, and the gap of 2.9 eV is HSE06's by our DFT code.", "As the Fermi level rises through the gap, the defect's charge goes from +1 to 0, then −1. (+1/0) lies 2.27 eV above the valence-band top and 0.63 eV below the conduction-band bottom. (0/−1) lies 2.90 eV above the valence-band top and 0.00 eV below the conduction-band bottom.", "Counting from the valence-band top, the study from r²SCAN's energies, in the same gap, has (+1/0) at 2.27 eV; (0/−1) at 2.50 eV.", "At a charge of +1, it has 3 Rh at 2.33 Å and 1 Zn at 2.35 Å, where O had 1 Zn at 1.99 Å and 3 Rh at 2.05 Å, and lies 0.3 Å off the site, and one Zn atom has moved 0.7 Å away from the defect's site. At a charge of 0, with one unpaired electron and 77% of the atoms' spin on one Rh, it has 1 Zn at 2.30 Å and 3 Rh at 2.31 to 2.43 Å, where O had 1 Zn at 1.99 Å and 3 Rh at 2.05 Å, and lies 0.4 Å off the site, and one Zn atom has moved 0.7 Å away from the defect's site. At a charge of −1, with two unpaired electrons and 80% of the atoms' spin on three Rh, it has 1 Zn at 2.25 Å and 3 Rh at 2.37 Å, where O had 1 Zn at 1.99 Å and 3 Rh at 2.05 Å, and lies 0.5 Å off the site, and one Zn atom has moved 0.7 Å away from the defect's site.", "At a charge of +1, HSE06 leaves a force of 0.8 eV/Å, net of any in the perfect cell, on an atom, so that state might gain up to some tenths of an eV by relaxing.", "The level (0/−1) lies so near the conduction-band bottom that the charge −1 may not be stable. In such a compound of Rh, HSE06's gap may be too wide as well as too narrow, and the levels' depths err with it."], "on_the_method": {"known_error": "Twenty donors' levels were 0.13 eV from measured ones on average, but the eight deeper than 0.1 eV were 0.3 off and the worst 1.2."}}, "run_times": {"this_property": ["Our DFT code, r²SCAN single point (14 atoms, 4×4×4 k-mesh): 4 s on 4 vCPUs (AMD EPYC 9R14).", "Our DFT code, HSE06 single point with band energies (14 atoms, 5×5×5 k-mesh, bands at 3 k-points): 57 s on 16 vCPUs (AMD EPYC).", "Our DFT code, r²SCAN single point with band energies (14 atoms, 5×5×5 k-mesh, bands at 4 k-points): 7 s on 4 vCPUs (AMD EPYC).", "Our DFT code, r²SCAN DFPT Γ-point phonons, permittivity and Born charges with their ground state (14 atoms, 5×5×5 k-mesh, further k-points of its own for the field's response): 37 s on 16 vCPUs (AMD EPYC).", "pydefect, finite-size charge corrections, 28 runs: 2 to 5 s each on 4 vCPUs, summing to 78 s.", "Its runs, timed or not, include those on the perfect crystal, and the semilocal search for the defect's structures."]}}